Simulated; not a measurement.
{"formula": "Mg3TiIr4", "space_group": "P4/mmm", "property": "plasma frequency and Fermi velocity", "method": {"name": "r²SCAN", "program": "The DFT code and BoltzTraP2 26.3.1", "known_error": "In our tests on 28 metals, its plasma frequencies missed the measured ones by 13% in the median and were mostly too high, most of all in the magnets Fe and FeSn, at 1.7 and 2.6 times the measured."}, "notes": ["BoltzTraP2 interpolated the bands from 1056 irreducible k-points. The sums over the Fermi surface are at 300 K, without spin–orbit coupling. The plasma frequency is Drude's, unscreened. All electrons are taken to have one mean free path λ, which isn't calculated. Correlations that make electrons heavier are left out."], "values": {"plasma_frequency_eV": 6.16, "rms_fermi_velocity_1e5_m_per_s": 7.98, "resistivity_times_mean_free_path_1e-16_ohm_m2": 10.9, "lowest_plasma_frequency_eV": 6.1, "highest_plasma_frequency_eV": 6.29, "resistivity_times_mean_free_path_along_best_axis_1e-16_ohm_m2": 10.8, "resistivity_times_mean_free_path_along_worst_axis_1e-16_ohm_m2": 11.1}, "structure": {"cell": {"a": 4.347, "c": 6.197}, "sites": [["Mg", "1a", 0, 0, 0], ["Mg", "1b", 0, 0, 0.5], ["Mg", "1c", 0.5, 0.5, 0], ["Ti", "1d", 0.5, 0.5, 0.5], ["Ir", "4i", 0, 0.5, 0.2548]], "relaxed_in": "r²SCAN", "starting_structure": "a calculated one from the Alexandria database"}, "ground_state": {"method": "r²SCAN", "program": "dft", "energy_above_hull_meV_per_atom": 20, "magnetic_order": "none"}, "notes_on_the_results": {"notes": ["The plasma frequency is 6.10 eV in the ab plane and 6.29 along c, with a root mean square of 6.16. On their own k-mesh, these sums have 0.33 states per eV and atom at the Fermi level.", "The resistivity times λ is 10.8 × 10⁻¹⁶ Ω m² in the ab plane and 11.1 along c, with a harmonic mean of 10.9."]}, "run_times": {"this_property": ["r²SCAN single point with band energies, 2 runs (8 atoms, 392 k-points): 11 s (bands at 75 k-points) and 13 s (bands at 168 k-points) on 4 vCPUs (AMD EPYC).", "r²SCAN single point with band energies, 5 runs (8 atoms, 392 k-points): from 9 s (bands at 320 k-points) to 14 s (bands at 1,056 k-points) on 16 vCPUs (AMD EPYC), summing to 56 s.", "BoltzTraP2, band interpolation and Boltzmann transport, 4 runs (8 atoms, 6 bands): from 13 s (432 irreducible k-points) to 19 s (1,056 irreducible k-points) on 4 vCPUs (AMD EPYC), summing to 62 s.", "Together these used 21 vCPU-minutes."]}}